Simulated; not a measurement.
{"series": "A metal's adatom takes a ligand from the terrace and desorbs (the metal and its face: Al on Al(111); the element that it takes: F; its other ligands, which are O atoms: 0; the atoms of that element on the cell's terrace: 4)", "what_changes": "the atoms of that element that it already has", "about": "These values are gathered from the members' own records, and the series may have further members that aren't given here. A pair of members is compared in the methods that have both. The methods disagree on it if two put it in opposite orders, each by more than any stated margin, and it's otherwise too close to tell if one is within that margin. Signs are counted likewise. A percentage is null where the mean size is within the margin. Agreement between methods doesn't show that they're right.", "quantities": [{"quantity": "the reaction energy of the ligand's uptake, to the lowest adsorbed product found, in eV", "methods_and_checks": ["Plane-wave PAW DFT on slabs in the DFT code, with no zero-point terms. A learned potential proposed the structures, r²SCAN+rVV10 converged them, and any other method is a single point on those. This sort of step hasn't been checked against measurements. In a related check of 14 measured bonds of H, O, Cl and I atoms to metals, r²SCAN+rVV10 overbound by a mean 12% (28% in the four with a halogen), where RPBE erred by 5%. RPBE has no dispersion term, so can put a state that dispersion binds, as it does a large adsorbed molecule, far too high. The methods' agreement is therefore also counted without it."], "members": [{"member": "1", "note": "Its own record lists a doubt. It counts from a form of the surface 0.23 eV below the prepared one.", "r²SCAN+rVV10": -0.6, "rev-vdW-DF2": -0.47, "RPBE": -0.42}, {"member": "2", "note": "Its own record lists a doubt. It counts from a form of the surface 0.40 eV below the prepared one.", "r²SCAN+rVV10": -0.78, "rev-vdW-DF2": -0.66, "RPBE": -0.6}], "agreement": {"margin": 0.03, "all methods but RPBE": {"on_each_member's_sign": {"agree": 2, "disagree": 0}, "on_each_pair's_order": {"agree": 1, "disagree": 0}}, "all methods": {"on_each_member's_sign": {"agree": 2, "disagree": 0}, "on_each_pair's_order": {"agree": 1, "disagree": 0}}, "rev-vdW-DF2 against r²SCAN+rVV10": {"on_each_member's_sign": {"agree": 2, "disagree": 0}, "on_each_pair's_order": {"agree": 1, "disagree": 0}, "mean_difference": 0.125, "mean_absolute_difference_as_percent_of_the_mean_size": 18.1, "mean_absolute_difference_in_changes_between_members_as_percent_of_their_mean_size": 5.6}, "RPBE against r²SCAN+rVV10": {"on_each_member's_sign": {"agree": 2, "disagree": 0}, "on_each_pair's_order": {"agree": 1, "disagree": 0}, "mean_difference": 0.18, "mean_absolute_difference_as_percent_of_the_mean_size": 26.1, "mean_absolute_difference_in_changes_between_members_as_percent_of_their_mean_size": 0.0}}}, {"quantity": "the desorption energy of the lowest adsorbed product found, in eV", "methods_and_checks": ["Plane-wave PAW DFT on slabs in the DFT code, with no zero-point terms. A learned potential proposed the structures, r²SCAN+rVV10 converged them, and any other method is a single point on those. This sort of step hasn't been checked against measurements. In a related check of 14 measured bonds of H, O, Cl and I atoms to metals, r²SCAN+rVV10 overbound by a mean 12% (28% in the four with a halogen), where RPBE erred by 5%. RPBE has no dispersion term, so can put a state that dispersion binds, as it does a large adsorbed molecule, far too high. The methods' agreement is therefore also counted without it."], "members": [{"member": "1", "note": "Its own record lists a doubt.", "r²SCAN+rVV10": 2.32, "rev-vdW-DF2": 2.16, "RPBE": 1.73}, {"member": "2", "note": "Its own record lists a doubt.", "r²SCAN+rVV10": 1.64, "rev-vdW-DF2": 1.43, "RPBE": 0.79}], "agreement": {"margin": 0.03, "all methods but RPBE": {"on_each_member's_sign": {"agree": 2, "disagree": 0}, "on_each_pair's_order": {"agree": 1, "disagree": 0}}, "all methods": {"on_each_member's_sign": {"agree": 2, "disagree": 0}, "on_each_pair's_order": {"agree": 1, "disagree": 0}}, "rev-vdW-DF2 against r²SCAN+rVV10": {"on_each_member's_sign": {"agree": 2, "disagree": 0}, "on_each_pair's_order": {"agree": 1, "disagree": 0}, "mean_difference": -0.185, "mean_absolute_difference_as_percent_of_the_mean_size": 9.3, "mean_absolute_difference_in_changes_between_members_as_percent_of_their_mean_size": 7.4}, "RPBE against r²SCAN+rVV10": {"on_each_member's_sign": {"agree": 2, "disagree": 0}, "on_each_pair's_order": {"agree": 1, "disagree": 0}, "mean_difference": -0.72, "mean_absolute_difference_as_percent_of_the_mean_size": 36.4, "mean_absolute_difference_in_changes_between_members_as_percent_of_their_mean_size": 38.2}}}, {"quantity": "the reaction energy, to the product in the gas, in eV", "methods_and_checks": ["Plane-wave PAW DFT on slabs in the DFT code, with no zero-point terms. A learned potential proposed the structures, r²SCAN+rVV10 converged them, and any other method is a single point on those. This sort of step hasn't been checked against measurements. In a related check of 14 measured bonds of H, O, Cl and I atoms to metals, r²SCAN+rVV10 overbound by a mean 12% (28% in the four with a halogen), where RPBE erred by 5%. RPBE has no dispersion term, so can put a state that dispersion binds, as it does a large adsorbed molecule, far too high. The methods' agreement is therefore also counted without it."], "members": [{"member": "1", "note": "Its own record lists a doubt. It counts from a form of the surface 0.23 eV below the prepared one.", "r²SCAN+rVV10": 1.72, "rev-vdW-DF2": 1.69, "RPBE": 1.32}, {"member": "2", "note": "Its own record lists a doubt. It counts from a form of the surface 0.40 eV below the prepared one.", "r²SCAN+rVV10": 0.86, "rev-vdW-DF2": 0.77, "RPBE": 0.19}], "agreement": {"margin": 0.03, "all methods but RPBE": {"on_each_member's_sign": {"agree": 2, "disagree": 0}, "on_each_pair's_order": {"agree": 1, "disagree": 0}}, "all methods": {"on_each_member's_sign": {"agree": 2, "disagree": 0}, "on_each_pair's_order": {"agree": 1, "disagree": 0}}, "rev-vdW-DF2 against r²SCAN+rVV10": {"on_each_member's_sign": {"agree": 2, "disagree": 0}, "on_each_pair's_order": {"agree": 1, "disagree": 0}, "mean_difference": -0.06, "mean_absolute_difference_as_percent_of_the_mean_size": 4.7, "mean_absolute_difference_in_changes_between_members_as_percent_of_their_mean_size": 7.0}, "RPBE against r²SCAN+rVV10": {"on_each_member's_sign": {"agree": 2, "disagree": 0}, "on_each_pair's_order": {"agree": 1, "disagree": 0}, "mean_difference": -0.535, "mean_absolute_difference_as_percent_of_the_mean_size": 41.5, "mean_absolute_difference_in_changes_between_members_as_percent_of_their_mean_size": 31.4}}}]}